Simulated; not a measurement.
{"material": "amorphous Hf₄₈Zr₃₁Al₂₁ oxynitride with 7% N", "nominal_atomic_percent": {"Al": 7.42, "Hf": 16.96, "N": 4.53, "O": 60.15, "Zr": 10.95}, "how_its_cells_were_made": "The learned potential PET-MAD-S 1.6 cooled 6 melts of about 100 atoms (starting temperature 4200 to 4400 K) at 91 to 98 K/ps, with its pressure corrected to DFT's, to 45% of their starting temperature, and then to 300 K in a few ps. VASP, in r²SCAN+rVV10 without spin, then relaxed each glass's atoms and volume at 0 K. Springs kept the hot anions from pairing. So fast a quench leaves more disorder than a real glass has, and the composition may really crystallise or unmix.", "cell": "Number 6 of 6. One cell's values scatter about the glass's.", "atoms_in_the_cell": {"Al": 8, "Hf": 17, "N": 4, "O": 62, "Zr": 11}, "structure": {"method": "A learned potential's quench, last relaxed in r²SCAN+rVV10 by our DFT code.", "cubic_cell_side_angstrom": 10.748, "positions_angstrom": {"Al": [[10.6, 10.53, 0.3], [4.46, 7.5, 2.31], [0.63, 10.12, 6.73], [1.05, 1.29, 8.55], [6.03, 9.62, 6.35], [9.46, 5.69, 8.77], [1.36, 5.12, 10.32], [2.45, 4.97, 2.24]], "Hf": [[3.57, 2.3, 10.31], [6.53, 2.56, 7.8], [4.77, 8.48, 9.71], [2.87, 9.95, 1.27], [1.69, 7.87, 4.13], [9.74, 2.61, 3.39], [7.71, 8.97, 1.2], [3.88, 5.49, 4.75], [0.75, 2.46, 0.92], [6.93, 7.68, 4.11], [0.06, 7.62, 0.82], [0.49, 5.36, 5.35], [7.5, 4.41, 4.82], [6.26, 4.79, 10.09], [9.33, 7.78, 6.55], [1.59, 7.23, 8.0], [7.03, 0.45, 3.5]], "N": [[2.49, 2.41, 8.5], [1.85, 5.81, 3.83], [3.31, 8.75, 3.15], [7.29, 0.24, 1.54]], "O": [[5.21, 1.32, 3.61], [5.72, 6.65, 9.56], [6.43, 4.48, 1.33], [8.33, 9.24, 3.29], [10.54, 6.05, 7.21], [1.96, 10.63, 7.88], [6.63, 4.59, 8.05], [4.58, 5.71, 6.76], [8.38, 5.04, 10.32], [8.34, 6.97, 8.22], [6.96, 2.74, 9.95], [9.37, 3.12, 1.36], [7.37, 8.42, 6.06], [0.14, 8.64, 7.64], [7.31, 5.89, 3.29], [7.81, 2.87, 6.14], [3.04, 8.21, 8.8], [1.29, 9.65, 5.11], [10.7, 1.03, 7.19], [9.35, 3.98, 8.24], [7.7, 6.11, 5.82], [6.83, 0.44, 6.55], [2.09, 6.98, 6.08], [7.4, 2.83, 3.3], [1.19, 9.34, 0.29], [3.36, 3.6, 3.33], [0.09, 6.51, 9.75], [10.46, 0.66, 1.83], [9.63, 9.86, 5.87], [4.29, 10.07, 6.27], [3.85, 8.08, 0.73], [6.62, 9.41, 10.29], [9.01, 6.98, 1.42], [5.08, 7.11, 4.52], [6.18, 7.99, 2.14], [1.39, 6.04, 1.12], [5.12, 1.25, 8.84], [5.65, 8.56, 7.79], [2.77, 0.57, 2.76], [4.31, 10.49, 10.69], [10.57, 1.19, 9.93], [0.24, 3.77, 10.24], [8.26, 1.43, 8.43], [2.1, 1.1, 0.3], [0.88, 3.28, 2.69], [5.92, 9.7, 4.39], [0.08, 3.38, 5.18], [0.43, 1.19, 4.18], [10.31, 7.19, 4.9], [2.42, 4.22, 5.9], [4.08, 5.77, 2.42], [4.74, 2.75, 6.86], [5.53, 4.28, 4.51], [8.79, 0.97, 4.31], [2.93, 1.26, 5.45], [5.03, 2.09, 0.96], [0.41, 8.58, 2.69], [2.24, 5.43, 8.82], [2.47, 3.8, 0.64], [9.32, 4.58, 3.71], [4.49, 3.97, 9.56], [9.47, 9.2, 0.2]], "Zr": [[6.39, 6.69, 7.43], [3.87, 10.51, 4.25], [8.79, 1.04, 6.49], [5.35, 3.21, 2.71], [1.9, 2.61, 4.46], [3.68, 0.94, 7.32], [6.21, 0.69, 10.64], [8.37, 5.06, 1.78], [10.31, 10.18, 3.8], [3.49, 4.21, 7.7], [9.06, 2.91, 9.77]]}}, "density": {"method": "The volume that VASP's r²SCAN+rVV10 gave after the learned potential's quench.", "known_error": "It was 4% from the measured density (root mean square) in 45 oxide glasses and dense films.", "g_per_cm3": 7.09}, "thermal_conductivity": {"method": "Calculated by the harmonic theory of Allen and Feldman, in r²SCAN+rVV10 without spin, by our plane-wave PAW DFT code. That relaxed the cell's atoms again at its volume, to 0.003 eV/Å, and found its force constants by perturbation theory, at 500 eV and Γ. They were interpolated to 4×4×4 wavevectors, with the long-ranged forces of the Born charges. A mode's diffusivity sums its couplings to the others by the heat flux, and we gave that sum's delta function a Gaussian's standard deviation of 1.2 meV, which is four spacings of the lower half of the modes. The modes have Bose–Einstein statistics, and the structure is frozen at every temperature. Anharmonicity, the long free paths of sound waves, any electrons' heat and a film's interfaces are left out.", "known_error": "It usually reads low, and it failed its check on films. For about 55 bulk oxide glasses at room temperature, it gave a median 0.8 of the measured value, and 0.65 to 1.1 for eight in ten. About a quarter of those were measured as diffusivities, which we multiplied by our own heat capacities. For 19 oxide and nitride films the median was 0.8 too, but that range was 0.5 to 1.6, and it predicted the changes between one laboratory's films no better than assuming none. In–Zn and In–Ga–Zn oxides read 0.45 to 0.75, and no oxide of Hf or Zr could be checked. Other temperatures are nearly unchecked, and the cold values can be much lower still, as Si₃N₄'s was at 100 K.", "at_300_k_w_per_m_k": 0.867, "along_x_y_and_z_at_300_k_w_per_m_k": [0.895, 0.875, 0.832], "by_temperature_w_per_m_k": {"100 K": 0.392, "150 K": 0.564, "200 K": 0.698, "250 K": 0.796, "300 K": 0.867, "400 K": 0.958, "500 K": 1.01, "600 K": 1.04}}, "dielectric_response": {"method": "Perturbation theory in r²SCAN+rVV10 by our DFT code, on a shifted 2×2×2 mesh, with the ions' part from the harmonic modes at Γ. One soft mode can dominate that part in a cell.", "known_error": "These weren't themselves checked against measurements. In 356 oxide cells both constants were a median 2% above those of a method in VASP, whose static constant erred by about 25% against measured oxides. That one was 1.6 to 1.8 times too high for five of nine films with much La or Zr, and only 0.4 to 0.6 of the four highest measured constants, those of Nb₂O₅, SrTa₂O₆, LaLuO₃ and a bismuth borate.", "electronic_dielectric_constant": 4.33, "static_dielectric_constant": 24.5, "mean_born_charges_e": {"Al": 3.03, "Hf": 4.82, "N": -2.93, "O": -2.42, "Zr": 5.06}}, "run_times": ["r²SCAN+rVV10 relaxation, perturbation theory with a field and Allen–Feldman sums in our DFT code (102 atoms): 736 s on 16 vCPUs (AMD EPYC)."]}